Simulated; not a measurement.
{"formula": "Zr5Fe2Pt", "space_group": "I4/mcm", "property": "magnetic ground state among collinear orders", "method": {"name": "r²SCAN", "program": "dft", "known_error": "On metals of V to Ni other than oxides and halides in our tests, it told rightly whether a magnet has a net moment or is an antiferromagnet in 82 of 96, made strong magnets' net moments 14% too large on average, and gave moments to 13 of 22 that have no magnetic order. Its competing phases and elements may have used any of our builds. Put on one zero, their energies agreed within 0.13 meV per atom in nine of ten, but about one magnetic run in fifty ended in another state."}, "notes": ["The moments are spins alone, and a site's is that within a sphere whose radius is about 0.4 of its atom's shortest bond.", "A label such as Zr1 counts that element's sites, in the structure's order.", "The values with spin–orbit coupling rest on a further run, with no atom moved and the spins started along c. All the others leave it out.", "r²SCAN puts the magnetic metals Cr, Fe and Co too low in energy beside many of their compounds, so one that has been made can seem unstable, most of all where that element is among its competing phases.", "Plain r²SCAN's moments in the antiferromagnetic metals that we tested were about right where the measured ones are large, but 1 to 2 μB too high where those are about 2 μB or less. Plain r²SCAN also gives moments, small or large, to many metals that have no magnetic order."], "caution": "Some of these results are doubtful; see the notes after them.", "values": {"magnetic_order": "antiferromagnetic", "kind_of_order_is_decided_in_this_method": true, "net_moment_μB_per_formula_unit": 0.0, "site_moments_μB": {"Zr1": [0.55, -0.55], "Zr2": [0.28, -0.28], "Fe": [2.06, -2.06]}, "with_spin_orbit": {"sizes_of_spin_moments_μB": {"Zr": {"from": 0.28, "to": 0.55}, "Fe": 2.04}}, "without_it_on_the_same_k_points": {"sizes_of_spin_moments_μB": {"Zr": {"from": 0.28, "to": 0.55}, "Fe": 2.05}}, "list_of_orders": [{"order": "the ground state's order (spins opposed in none of the Fe–Fe pairs at 2.36 Å, none at 3.91 Å and all at 6.55 Å)", "energy_meV_per_magnetic_atom": -21}, {"order": "spins opposed in none of the Fe–Fe pairs at 2.36 Å, half at 3.91 Å and none at 6.55 Å", "energy_meV_per_magnetic_atom": -13.2}, {"order": "spins opposed in none of the Fe–Fe pairs at 2.36 Å, half at 3.91 Å and all at 6.55 Å", "energy_meV_per_magnetic_atom": -12.7}, {"order": "parallel spins on Fe with Zr1 opposed", "energy_meV_per_magnetic_atom": 0}, {"order": "spins opposed in all of the Fe–Fe pairs at 2.36 Å, half at 3.91 Å and half at 6.55 Å", "energy_meV_per_magnetic_atom": 94}]}, "structure": {"cell": {"a": 7.002, "c": 12.432}, "sites": [["Zr", "4c", 0, 0, 0], ["Zr", "16l", 0.1635, 0.6635, 0.1462], ["Fe", "8h", 0.3801, 0.8801, 0], ["Pt", "4a", 0, 0, 0.25]], "relaxed_in": "r²SCAN", "starting_structure": "a calculated one from the Alexandria database"}, "ground_state": {"method": "r²SCAN", "program": "dft", "energy_above_hull_meV_per_atom": 106}, "notes_on_the_results": {"notes": ["By their coarse meshes of k-points, the list's energies can be several meV off.", "Spins are parallel out to 6.25 Å, and opposed in all of the Fe–Fe pairs at 6.44 Å and in all at 6.73 Å. The spins form alternating (001) layers, 6.2 Å apart.", "This is the lowest state found from 17 collinear starts. The list's distances and energies, per Fe, are from rougher runs with fewer k-points, on the structure relaxed from parallel spins. With the two compared states relaxed and with the full k-points, this state lies 22 meV per Fe below the state whose large Fe spins are parallel. The list leaves out further states, from +13.4 up."]}}